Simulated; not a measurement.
{"formula": "Li3Mn2NpSe6", "space_group": "C2/m", "property": "Mössbauer parameters", "of": {"nucleus": "237Np"}, "method": {"name": "r²SCAN", "program": "dft", "known_error": "In our tests its isomer shifts missed 6 measured ones by 6 mm/s on average, of a range of 92."}, "notes": ["The parameters are for atoms at rest. They are calculated with harder PAW data than usual. Velocities are for the γ ray of 59.54 keV.", "The isomer shift is against NpAl₂, from the density at the nucleus by a straight line that is fitted to the measured shifts of 6 sites. So few sites, of which only one is in a metal, make the known error itself unsure. The one of Np(VI) was missed by 16 mm/s when it was left out of the fit. We haven't compared this nucleus's calculated couplings with measured ones.", "Spin–orbit coupling is left out, which can move the gradients at and beside Np. In our tests it moved some heavy elements' by next to nothing, and Bi's in Bi₂Se₃ by over half.", "The remaining notes are on the crystal's structure and ground state.", "A partly filled 5f shell has several states in r²SCAN, and a calculation can end in one that is up to 0.1 eV per atom above the lowest, with another gap and another ranking of the magnetic orders.", "The ground state's moments on neptunium are the spins alone, without the orbital moments that spin–orbit coupling brings. The real moments on neptunium, and their order, may be quite different, or they may vanish.", "Without a U, r²SCAN can turn an insulating sulfide or selenide with moments into a metal, as r²SCAN did GaV₄S₈ in our tests, though most such metals had no gap in HSE06 either.", "r²SCAN can give a metal moments that are too large, or that the real one lacks, and can choose the wrong order."], "caution": "Some of these results are doubtful; see the notes after them.", "structure": {"cell": {"a": 6.678, "b": 11.601, "c": 6.818, "beta": 109}, "sites": [["Li", "2a", 0, 0, 0], ["Li", "4g", 0, 0.3342, 0], ["Mn", "4h", 0, 0.1667, 0.5], ["Np", "2d", 0, 0.5, 0.5], ["Se", "4i", 0.2328, 0, 0.7436], ["Se", "8j", 0.2434, 0.1745, 0.2583]], "relaxed_in": "r²SCAN", "starting_structure": "a calculated one from the Alexandria database"}, "values": {"sites": {"Np": {"isomer_shift_mm_per_s": -1, "quadrupole_coupling_mm_per_s": null}}}, "ground_state": {"method": "r²SCAN", "program": "dft", "energy_above_hull_meV_per_atom": 3, "magnetic_order": "ferromagnetic"}, "notes_on_the_results": {"notes": ["At Np the quadrupole coupling comes out as 21.04 mm/s in size. That isn't given as a value, since a coarser mesh of k-points changes it by 22.74 mm/s.", "No quadrupole coupling is given as a value, since the f shell may be partly filled, and this calculation can't be relied on for which of its orbitals are filled.", "No hyperfine field is given, since at Np it usually comes mostly from the 5f electrons' orbital moment, which needs spin–orbit coupling.", "The remaining notes are on the crystal's structure and ground state.", "The ground state's Fermi level lies about 0.3 eV below a gap of about 0.5 eV, with 1 hole between them for every 12 atoms. r²SCAN puts the filled 5f levels of neptunium too high and the empty ones too low, which can close a gap, and then makes its magnetic order unreliable."]}, "run_times": {"this_property": ["r²SCAN single point with electric field gradients, 2 runs (12 atoms, spin-polarised, 800 eV cutoff): 7.8 min (420 k-points) and 20 min (900 k-points) on 16 vCPUs (Intel Xeon)."]}}